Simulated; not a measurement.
{"material": "amorphous SiO₂/largely crystalline HfO₂ with an oxide layer of Ag, at 10.9×10¹⁴ cations/cm²", "family": "thinner and thicker dipole layers between amorphous silica and largely crystalline hafnia", "design": {"dopant": "Ag", "codopant": null, "share": 50, "cations": 12}, "added_cations_1e14_per_cm2": {"Ag": 10.88}, "method": "Learned potentials made this structure. NEP89 quenched the two films, and PET-MAD relaxed them, and then, with every mass set to 25 u, melted the middle of the stack at 5000 K, held it at 3200 K for 4.5 ps, cooled it to 1400 K in 9 ps and then to 100 K, and relaxed it. r²SCAN at 500 eV (PAW, Γ point, dipole correction) then relaxed it for up to 12 steps, towards 0.12 eV/Å. Atoms tagged 0 stayed where the potentials put them, and those tagged 2 moved as one body. The undoped stacks' and crystalline oxides' values were calculated beforehand in the DFT code, with the same PAW files. A threshold shift is the vacuum step of a blank, which is the same stack with a layer of HfO₂, less this stack's. The blank's layer has as many cations as this one. What HSE06 adds to the blank is taken from a blank with eight. No cell was tested for whether bonds still join the silica to the hafnia.", "check_against_measurements": "At this dose the method failed its check. With La, Al and Y, mean shifts from the blank were 0.37 V off, where predicting no shift gives 0.29, though the three came out in the measured order. From the stack with no layer, which wasn't the check's zero, they were 0.20 V off. The measured values were interpolated or scaled from other doses, and the other elements and quantities are unchecked at this one. No measured shift was compared for Ag.", "limits": "There is no silicon channel, gate metal or fixed charge, and the layer was put at the interface by hand. The potentials have no explicit long-range electrostatics. PET-MAD's energies favour large dipoles more than r²SCAN's do, so it probably exaggerates differences between layers. The slab's free faces can set its gap. The melt's height is fixed by an assumed volume for each oxide, which the added thickness mostly repeats.", "note": "This is one small glass. Its step scatters from glass to glass by 0.6 to 1.2 V, depending on the layer, so only the mean of many is a prediction. A state's shares are as the DFT code divides it among the atoms, and another division would give other shares.", "zero_of_the_shifts": "The blank only adds HfO₂ to HfO₂, which should shift nothing, yet its vacuum step lies 0.41 ± 0.05 V from that of the stack with no layer, for an unknown cause. So the zero of these shifts is unsure by about that much, and those from the blank were mostly more negative than the measured ones.", "threshold_shift_of_all_cells_V": {"mean": -1.134, "standard_error": 0.082, "cells": 111, "mean_from_the_stack_with_no_layer": -0.73}, "r2SCAN": {"vacuum_step_hafnia_less_silica_eV": -0.194, "slab_gap_eV": 2.068, "highest_filled_state_shares": {"Si": 0.01, "O": 0.42, "Hf": 0.02, "Ag": 0.55}, "lowest_empty_state_shares": {"Si": 0.03, "O": 0.4, "Hf": 0.02, "Ag": 0.55}, "threshold_shift_V": -1.741, "largest_force_left_eV_per_angstrom": 0.096, "dopants": {"Ag": {"effective_coordination_number": 2.87, "oxygen_bond_angstrom": 2.277, "share_of_its_oxygens_on_Si": 0.58, "share_of_its_oxygens_on_Hf": 0.65}}, "Si_O_Si_bridges": 40, "oxygens_on_one_Si": 16, "O_O_bonds": 0}, "structure_from_the_learned_potentials": {"cell_angstrom": [10.5, 10.5, 30.0], "elements": "Si O Si Si Si O O Si O O Si O O O O O Si O Si O O O O Si O Si Si O O O O Si O O O Si Si Si O O O Si Si Si Si O Si O O O O O O Si O O Si O O O O O O O O O Si O O Si O O Hf Hf O O O O Hf O Hf O O O O O O O Hf O O O O Hf Hf O O O Hf Hf O O Hf Hf O O O Hf O O O O O O O Hf Hf O Hf O O O O O O O O Hf O Hf O Hf Hf O O Hf O Hf O Hf O Hf Hf O O Ag Ag Ag O Ag Ag O O Ag Ag Ag Ag O O Ag Ag Ag", "tags": "000101000001100001110101011000110100001110110110101011000011010011101011212221211122111211212222122122212211221122212211112211121211211221221111111111111111111111", "positions_angstrom": [[4.517, 4.554, 6.488], [3.075, 4.313, 7.182], [4.161, 9.939, 6.506], [7.941, 0.693, 12.923], [8.043, 7.101, 6.571], [3.034, 5.872, 10.37], [4.951, 3.144, 5.832], [3.866, 0.668, 8.986], [1.1, 3.578, 8.848], [8.564, 9.489, 8.937], [5.426, 1.963, 6.849], [0.677, 1.115, 12.208], [0.406, 3.536, 13.24], [9.339, 2.092, 8.577], [1.422, 2.11, 6.741], [8.844, 5.83, 5.975], [1.598, 0.598, 7.322], [4.815, 6.21, 12.319], [3.868, 5.913, 13.598], [6.625, 1.064, 13.758], [9.036, 8.365, 6.633], [1.38, 10.495, 16.664], [6.899, 2.22, 7.414], [6.296, 0.598, 18.975], [2.257, 0.732, 8.8], [4.369, 6.593, 10.754], [0.872, 9.995, 11.942], [7.51, 6.721, 8.069], [4.508, 1.939, 8.203], [8.569, 0.456, 6.68], [0.888, 8.97, 13.25], [8.632, 9.386, 10.569], [5.689, 4.797, 7.595], [2.973, 7.296, 13.812], [2.621, 10.382, 6.286], [6.006, 6.187, 8.367], [9.541, 4.578, 6.69], [8.461, 1.982, 7.195], [4.369, 8.229, 10.649], [5.702, 6.086, 9.93], [10.227, 9.532, 10.923], [9.264, 9.726, 7.47], [2.9, 0.626, 16.861], [1.391, 7.617, 13.986], [1.624, 3.633, 7.295], [2.768, 4.714, 13.386], [10.242, 2.472, 12.213], [5.227, 0.574, 6.034], [8.886, 10.136, 13.755], [0.638, 4.596, 6.431], [0.626, 6.224, 13.412], [5.017, 7.252, 7.647], [8.79, 2.088, 12.751], [3.934, 9.615, 11.37], [9.304, 4.631, 8.324], [4.519, 5.859, 5.497], [5.155, 7.275, 6.02], [0.322, 10.137, 7.514], [8.087, 7.948, 11.047], [2.319, 9.735, 11.33], [6.736, 7.377, 5.636], [4.622, 9.661, 12.801], [4.384, 8.617, 5.599], [4.37, 9.854, 8.145], [1.033, 7.675, 15.539], [10.019, 3.306, 10.814], [1.232, 4.724, 13.913], [8.979, 3.137, 6.173], [4.356, 0.464, 10.496], [10.008, 3.449, 9.209], [7.443, 0.476, 20.13], [1.166, 4.708, 15.536], [3.702, 3.015, 22.982], [1.799, 7.229, 20.291], [8.946, 1.604, 22.497], [3.704, 1.643, 24.457], [1.955, 4.133, 22.68], [3.974, 4.406, 17.197], [0.204, 3.018, 22.978], [0.429, 5.618, 20.674], [8.635, 9.526, 19.141], [0.209, 2.853, 20.895], [5.451, 1.604, 22.496], [3.7, 6.903, 24.428], [2.166, 8.897, 18.992], [3.473, 7.037, 17.1], [7.45, 3.044, 20.849], [1.957, 9.39, 22.668], [5.172, 6.166, 20.454], [8.888, 5.416, 18.737], [7.203, 4.463, 24.501], [5.302, 4.422, 19.505], [3.699, 4.461, 24.503], [0.206, 8.273, 22.949], [5.451, 5.611, 24.066], [8.951, 4.13, 22.686], [0.054, 8.105, 20.797], [3.709, 9.699, 24.487], [8.956, 0.348, 24.074], [4.156, 8.673, 18.612], [5.451, 4.131, 22.691], [0.205, 4.463, 24.495], [7.206, 8.27, 22.953], [4.003, 3.021, 18.756], [0.202, 6.903, 24.42], [5.448, 6.858, 22.474], [6.71, 4.623, 17.116], [9.038, 6.498, 20.431], [5.46, 9.388, 22.671], [1.955, 6.863, 22.47], [5.065, 10.184, 19.423], [3.371, 2.953, 20.68], [7.2, 1.645, 24.458], [0.207, 9.7, 24.487], [0.205, 1.644, 24.448], [9.023, 1.858, 20.347], [3.707, 8.27, 22.95], [7.2, 6.903, 24.429], [7.298, 4.105, 19.073], [8.719, 2.69, 18.568], [5.487, 7.108, 18.693], [7.169, 5.666, 20.599], [8.947, 6.859, 22.471], [7.209, 9.7, 24.492], [3.808, 7.956, 20.7], [1.132, 6.674, 18.295], [3.848, 9.766, 16.882], [1.954, 5.611, 24.059], [9.624, 8.636, 17.626], [7.2, 3.017, 22.984], [7.169, 10.32, 17.797], [5.388, 6.048, 16.753], [8.952, 5.611, 24.061], [6.55, 7.459, 15.941], [10.054, 0.218, 19.713], [5.458, 0.349, 24.075], [1.959, 1.606, 22.495], [1.691, 4.105, 20.41], [8.955, 9.388, 22.669], [1.958, 0.349, 24.073], [7.882, 8.178, 20.329], [1.029, 8.548, 17.322], [2.223, 5.407, 17.146], [5.836, 2.087, 18.536], [1.841, 3.862, 18.442], [10.045, 3.863, 17.228], [1.83, 0.562, 20.376], [6.452, 8.09, 12.551], [7.805, 0.06, 11.387], [4.141, 0.815, 14.061], [8.393, 6.724, 17.03], [4.758, 5.56, 14.863], [3.11, 5.608, 20.195], [9.448, 6.845, 12.164], [10.311, 0.185, 15.233], [7.88, 8.631, 14.857], [3.433, 3.817, 9.877], [2.997, 1.304, 18.325], [3.33, 1.714, 15.753], [5.35, 3.025, 15.625], [6.826, 0.559, 15.808], [4.954, 8.791, 14.978]]}, "structure_after_r2SCAN": {"cell_angstrom": [10.5, 10.5, 30.0], "elements": "Si O Si Si Si O O Si O O Si O O O O O Si O Si O O O O Si O Si Si O O O O Si O O O Si Si Si O O O Si Si Si Si O Si O O O O O O Si O O Si O O O O O O O O O Si O O Si O O Hf Hf O O O O Hf O Hf O O O O O O O Hf O O O O Hf Hf O O O Hf Hf O O Hf Hf O O O Hf O O O O O O O Hf Hf O Hf O O O O O O O O Hf O Hf O Hf Hf O O Hf O Hf O Hf O Hf Hf O O Ag Ag Ag O Ag Ag O O Ag Ag Ag Ag O O Ag Ag Ag", "tags": "000101000001100001110101011000110100001110110110101011000011010011101011212221211122111211212222122122212211221122212211112211121211211221221111111111111111111111", "positions_angstrom": [[4.517, 4.554, 6.488], [3.075, 4.313, 7.182], [4.161, 9.939, 6.506], [7.844, 0.879, 12.799], [8.043, 7.101, 6.571], [3.047, 5.783, 10.235], [4.951, 3.144, 5.832], [3.866, 0.668, 8.986], [1.1, 3.578, 8.848], [8.564, 9.489, 8.937], [5.426, 1.963, 6.849], [0.602, 1.26, 12.236], [0.345, 3.719, 13.244], [9.339, 2.092, 8.577], [1.422, 2.11, 6.741], [8.844, 5.83, 5.975], [1.598, 0.598, 7.322], [4.668, 6.306, 12.304], [3.73, 6.214, 13.621], [6.485, 1.258, 13.53], [9.036, 8.365, 6.633], [1.337, 10.918, 16.377], [6.899, 2.22, 7.414], [6.051, 1.193, 18.924], [2.257, 0.732, 8.8], [4.291, 6.614, 10.719], [0.768, 10.138, 11.993], [7.51, 6.721, 8.069], [4.508, 1.939, 8.203], [8.569, 0.456, 6.68], [0.703, 9.178, 13.342], [8.574, 9.512, 10.57], [5.689, 4.797, 7.595], [2.792, 7.574, 13.664], [2.621, 10.382, 6.286], [6.006, 6.187, 8.367], [9.541, 4.578, 6.69], [8.461, 1.982, 7.195], [4.158, 8.248, 10.62], [5.68, 6.16, 9.933], [10.157, 9.64, 10.958], [9.264, 9.726, 7.47], [2.813, 1.139, 16.651], [1.234, 7.806, 14.007], [1.624, 3.633, 7.295], [2.649, 4.978, 13.55], [10.192, 2.628, 12.242], [5.227, 0.574, 6.034], [8.727, 10.301, 13.663], [0.638, 4.596, 6.431], [0.455, 6.422, 13.457], [5.017, 7.252, 7.647], [8.731, 2.263, 12.765], [3.817, 9.637, 11.39], [9.304, 4.631, 8.324], [4.519, 5.859, 5.497], [5.155, 7.275, 6.02], [0.322, 10.137, 7.514], [7.942, 8.134, 11.098], [2.214, 9.84, 11.4], [6.736, 7.377, 5.636], [4.525, 9.706, 12.804], [4.384, 8.617, 5.599], [4.37, 9.854, 8.145], [0.987, 7.8, 15.598], [9.983, 3.382, 10.806], [1.085, 4.933, 13.981], [8.979, 3.137, 6.173], [4.311, 0.466, 10.502], [10.008, 3.449, 9.209], [7.223, 1.015, 20.041], [0.906, 4.943, 15.588], [3.402, 3.634, 22.978], [1.513, 7.845, 20.278], [8.645, 2.223, 22.493], [3.404, 2.261, 24.452], [1.654, 4.751, 22.676], [3.656, 4.978, 17.146], [-0.097, 3.637, 22.974], [0.151, 6.239, 20.643], [8.447, 10.151, 18.926], [-0.096, 3.473, 20.891], [5.15, 2.223, 22.492], [3.4, 7.521, 24.423], [1.912, 9.505, 18.914], [3.238, 7.605, 17.128], [7.168, 3.605, 20.836], [1.657, 10.008, 22.664], [4.878, 6.741, 20.476], [8.591, 5.966, 18.748], [6.902, 5.082, 24.497], [5.003, 5.057, 19.415], [3.399, 5.079, 24.498], [-0.095, 8.891, 22.944], [5.15, 6.229, 24.062], [8.65, 4.748, 22.682], [-0.193, 8.726, 20.81], [3.408, 10.317, 24.482], [8.655, 0.967, 24.07], [3.933, 9.25, 18.633], [5.15, 4.749, 22.686], [-0.096, 5.082, 24.491], [6.905, 8.888, 22.948], [3.703, 3.608, 18.731], [-0.099, 7.521, 24.416], [5.148, 7.476, 22.47], [6.433, 5.056, 17.094], [8.748, 7.077, 20.42], [5.159, 10.006, 22.667], [1.654, 7.481, 22.466], [4.82, 10.792, 19.396], [3.072, 3.515, 20.636], [6.899, 2.263, 24.454], [-0.094, 10.319, 24.482], [-0.096, 2.262, 24.443], [8.76, 2.41, 20.35], [3.406, 8.889, 22.946], [6.899, 7.522, 24.425], [7.018, 4.662, 19.087], [8.453, 3.252, 18.568], [5.243, 7.696, 18.734], [6.877, 6.25, 20.631], [8.646, 7.478, 22.467], [6.909, 10.318, 24.488], [3.53, 8.576, 20.677], [0.884, 7.258, 18.29], [3.77, 10.309, 16.849], [1.654, 6.229, 24.055], [9.497, 9.298, 17.407], [6.899, 3.635, 22.979], [6.902, 10.959, 17.69], [5.155, 6.554, 16.854], [8.652, 6.229, 24.057], [6.443, 7.891, 16.107], [9.825, 0.836, 19.605], [5.157, 0.967, 24.071], [1.658, 2.225, 22.491], [1.399, 4.711, 20.41], [8.654, 10.006, 22.665], [1.658, 0.967, 24.068], [7.736, 8.75, 20.046], [0.906, 9.067, 17.215], [1.923, 5.998, 17.084], [5.57, 2.691, 18.554], [1.574, 4.509, 18.452], [9.801, 4.212, 17.156], [1.594, 1.171, 20.316], [6.314, 8.297, 12.574], [7.789, 0.296, 11.246], [4.21, 1.193, 13.834], [8.468, 7.053, 16.861], [4.632, 6.138, 14.911], [2.837, 6.202, 20.315], [9.111, 7.094, 12.478], [10.101, 0.581, 15.123], [7.691, 8.936, 14.874], [3.606, 3.775, 9.801], [2.772, 1.943, 18.05], [3.292, 2.138, 15.479], [5.16, 3.445, 15.866], [6.63, 0.973, 15.651], [4.767, 9.187, 15.055]]}, "run_times": ["melt and quench of 2 cells with the learned potential PET-MAD, 64 runs (162 atoms): 2,714 to 6,648 s each on 4 vCPUs (AMD EPYC, Intel Xeon).", "r²SCAN relaxation, 126 runs (162 atoms): 126 to 1,139 s each on 16 vCPUs (AMD EPYC, Intel Xeon).", "HSE06 single point, 3 runs (162 atoms): 479 to 527 s each on 16 vCPUs (AMD EPYC)."]}